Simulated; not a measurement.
{"formula": "Ag4GeO5", "space_group": "I4", "property": "effective masses", "method": {"name": "r²SCAN without spin–orbit coupling or phonons, as the bare bands' conductivity masses, averaged over each edge's carriers at 300 K", "program": "The DFT code and BoltzTraP2 26.3.1", "known_error": "We have no test on the edges of a gap that may lie between d levels, whose masses depend strongly on the functional."}, "notes": ["A carrier's mass is the harmonic mean over directions.", "The distance to the next band is the least at one k-point, among the states within 0.1 eV of the edge.", "Coordinates of k are in the reciprocal axes of the conventional cell.", "The remaining notes are on the crystal's structure and ground state.", "r²SCAN puts Cu's and Ag's filled d levels too high, so such a compound's gap is typically 0.8 to 1.5 eV too narrow, and can close."], "caution": "Some of these results are doubtful; see the notes after them.", "structure": {"cell": {"a": 6.914, "c": 5.426}, "sites": [["Ag", "8c", 0.0944, 0.3121, 0], ["Ge", "2a", 0, 0, 0.435], ["O", "2a", 0, 0, 0.0993], ["O", "8c", 0.0887, 0.2474, 0.5086]], "relaxed_in": "r²SCAN", "starting_structure": "a calculated one from the Alexandria database"}, "values": {"electron_mass_mₑ": 0.41, "electron_masses_by_direction_mₑ": {"in the ab plane": 0.29, "along c": 2.6}, "electron_density_of_states_mass_mₑ": 0.52, "effective_density_of_conduction_states_at_300_K_per_cm3": 9.4e+18, "conduction_bottom_at": "Γ", "distance_to_the_next_conduction_band_eV": 0.57, "hole_mass_mₑ": 1.3, "hole_masses_by_direction_mₑ": {"in the ab plane": 1.1, "along c": 2.8}, "hole_density_of_states_mass_mₑ": 8.3, "effective_density_of_valence_states_at_300_K_per_cm3": 6e+20, "valence_top_at": "near k = (0.46, 0.46, 0.39)", "distance_to_the_next_valence_band_eV": 0.0}, "ground_state": {"method": "r²SCAN", "program": "dft", "energy_above_hull_meV_per_atom": 80, "magnetic_order": "none"}, "notes_on_the_results": {"notes": ["The gap of these bands, 0.16 eV, is well under HSE06's with spin–orbit coupling, 0.51, so a light band's mass is probably too light."]}, "run_times": {"this_property": ["r²SCAN single point with band energies, 3 runs (10 atoms, 192 k-points): from 10 s (bands at 1 k-point) to 16 s (bands at 75 k-points) on 4 vCPUs (AMD EPYC), summing to 39 s.", "r²SCAN single point with band energies, 4 runs (10 atoms, 192 k-points): from 13 s (bands at 283 k-points) to 16 s (bands at 320 k-points) on 16 vCPUs, summing to 57 s.", "BoltzTraP2, band interpolation and Boltzmann transport (10 atoms, 4 bands, 621 irreducible k-points): 36 s on 4 vCPUs (Intel Xeon).", "Together these used 20 vCPU-minutes."]}}